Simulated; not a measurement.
{"material": "La₀.₅Y₀.₅ScO₃/KTaO₃ on KTaO₃(001)", "family": "junctions of perovskite oxides", "design": {"substrate": "KTaO3", "face": "001", "first": "La0.5Y0.5ScO3", "second": "KTaO3"}, "junction": "La₀.₅Y₀.₅ScO₃/KTaO₃ on KTaO₃(001)", "structure": "perovskite", "substrate": "KTaO₃", "face": "(001)", "method": {"program": "dft", "version": "0.2.0 for most permittivities and relaxations of superlattices", "settings": "PAW at 520 eV. Each layer is relaxed in r²SCAN as a strained bulk crystal. Its band edges are those of a dielectric-dependent hybrid, which is PBE0 with its share of exact exchange set once to the inverse of the layer's electronic permittivity in r²SCAN. r²SCAN adds the shifts from a finer k-mesh and from spin–orbit coupling. The potentials at the atoms of an r²SCAN superlattice line up the two layers, whose middles are held while the interfaces relax, and the barriers are the mean of its two interfaces'."}, "check_against_measurements": {"summary": "The barrier for holes was compared with five measured junctions (Schafranek et al., 2011; Treske et al., 2015; Baniecki et al., 2017; Kim et al., 2019; Hoffmann et al., 2026), which are too few for a verdict. Two of the five are photoemission values that their authors think 0.3 and 0.4 eV too small, and two more junctions were left out since laboratories disagree. Its mean error was 0.58 eV in a value, more than the measured values' mean size of 0.34 eV, and 0.43 eV in a change between two junctions, which beats predicting no change (0.73 eV) only through one of the five. Two barriers calculated as 1.1 eV were measured as 0.16 and 0.30 eV, and one calculated as −0.54 eV as 0.15 eV. HSE06, which hadn't been chosen beforehand, did better on the same five, with 0.37 eV in a value and 0.16 eV in a change. The barrier for electrons did worse than predicting no change, with a mean error of 1.2 eV on six junctions, whose values were derived from valence offsets and gaps, or from tunnelling fits that their authors call underestimates (Kim et al., 2017 and 2019; Cho et al., 2021). Alloys and the gaps are unchecked.", "properties": {"barrier for holes": {"bar": "missed, with too few cases, an error in a change of 0.43 eV, against a bar of 0.35 and 0.73 for predicting no change, and an error in a value of 0.58 eV, against a bar of 0.17", "least_change_taken_as_resolved": "0.75 eV"}}, "failed": {"barrier for electrons": "an error in a change of 0.83 eV, against a bar of 0.13 and 0.27 for predicting no change"}}, "warnings": "An alloy is one small ordered cell, the interfaces are undoped, and the atoms don't vibrate. Whether a layer could be grown, or would relax its strain, separate or take another structure, is untested. Each bulk layer keeps a centre of inversion, so a ferroelectric is calculated unpolarised. The superlattice's free planes can polarise. In five junctions with a titanate, barring their moves in the plane changed the r²SCAN line-up by up to 0.05 eV. Relaxed in the DFT code's r²SCAN, eleven alloys' lattice constants lay from 0.1% below to 0.8% above the interpolated ones, so an alloy's strains can be out by that much. Two B cations in equal amounts are in rock-salt order, whose gap may be far from a random alloy's. The layers share an AO plane at one interface and a BO₂ plane at the other, and the barriers are the mean of the two. Those planes leave no charge even where the cations' valences differ, so any electron gas is left out.", "definitions": "The barrier for electrons is the second layer's conduction edge less the first's, and that for holes is the first's valence edge less the second's. Of the four methods, the last is the result, and the only one that the check against measurements speaks of. The substrate only sets the lattice in the plane. Strain is positive under tension, against a lattice that in an alloy is interpolated linearly between calculated ones.", "barriers_from_the_first_layer_into_the_second_eV": {"r²SCAN": {"electrons": -2.08, "holes": 0.14}, "HSE06": {"electrons": -2.418, "holes": 0.131}, "dielectric-dependent hybrid": {"electrons": -2.434, "holes": 0.025}, "that hybrid with spin–orbit coupling": {"electrons": -2.585, "holes": 0.039}}, "calculated_alignment": "between straddling and staggered, as one barrier is under 0.1 eV", "layers": [{"material": "La₀.₅Y₀.₅ScO₃", "is_an_ordered_model_of_an_alloy": true, "strains_along_the_cell_vectors_in_the_plane_percent": [-0.18, -0.18], "principal_strains_in_the_plane_percent": [-0.18, -0.18], "strain_along_the_growth_percent": 0.44, "mean_bonds_A": {"Sc–O": 2.102}, "mean_B_O_B_angles_degrees": {"in the plane": 144.9, "across the plane": 142.4}, "electronic_permittivity_r2scan": 4.5, "share_of_exact_exchange": 0.222, "orbitals_of_the_edges_r2scan": {"valence": {"O 2p": 0.953, "La 5p": 0.012, "La 5d": 0.012, "Y 4d": 0.014}, "conduction": {"O 2p": 0.038, "Sc 3d": 0.687, "La 5d": 0.099, "La 4f": 0.152, "Y 4d": 0.022}}, "gap_eV": {"r²SCAN": 4.566, "HSE06": 5.866, "dielectric-dependent hybrid": 6.331, "that hybrid with spin–orbit coupling": 6.321}, "structure_before_relaxing_A": {"symbols": ["O", "O", "O", "O", "O", "O", "O", "O", "O", "O", "O", "O", "Sc", "Sc", "Sc", "Sc", "La", "Y", "La", "Y"], "cell": [[5.643, 0.0, 0.0], [0.0, 5.643, 0.0], [0.0, 0.0, 8.003498]], "positions": [[1.269675, 1.551825, -0.200076], [4.091175, 1.269675, 0.200076], [1.551825, 4.373325, -0.200076], [4.373325, 4.091175, 0.200076], [0.282166, 0.0, 2.000874], [2.539334, 2.8215, 2.000874], [1.269675, 1.551825, 4.201825], [4.091175, 1.269675, 3.801673], [1.551825, 4.373325, 4.201825], [4.373325, 4.091175, 3.801673], [-0.282166, 0.0, 6.002623], [3.103666, 2.8215, 6.002623], [0.0, 0.0, 0.0], [2.8215, 2.8215, 0.0], [0.0, 0.0, 4.001749], [2.8215, 2.8215, 4.001749], [2.8215, 0.0, 2.000874], [0.0, 2.8215, 2.000874], [2.8215, 0.0, 6.002623], [0.0, 2.8215, 6.002623]]}, "structure_after_relaxing_A": {"symbols": ["O", "O", "O", "O", "O", "O", "O", "O", "O", "O", "O", "O", "Sc", "Sc", "Sc", "Sc", "La", "Y", "La", "Y"], "cell": [[5.643, 0.0, 0.0], [0.0, 5.643, 0.0], [0.0, 0.0, 8.029821]], "positions": [[1.105061, 1.724743, 7.507759], [3.960881, 1.139293, 0.436399], [1.682119, 4.503707, 7.593422], [4.537939, 3.918257, 0.522063], [0.555548, 0.317424, 2.007455], [2.112022, 2.980542, 2.007455], [1.105061, 1.724743, 4.536973], [3.960881, 1.139293, 3.578512], [1.682119, 4.503707, 4.45131], [4.537939, 3.918257, 3.492848], [5.087452, -0.317424, 6.022366], [3.530978, 2.662458, 6.022366], [0.0, 0.0, 0.0], [2.8215, 2.8215, 0.0], [0.0, 0.0, 4.014911], [2.8215, 2.8215, 4.014911], [2.872534, -0.259644, 2.007455], [-0.092194, 2.536216, 2.007455], [2.770466, 0.259644, 6.022366], [0.092194, 3.106784, 6.022366]]}}, {"material": "KTaO₃", "is_an_ordered_model_of_an_alloy": false, "strains_along_the_cell_vectors_in_the_plane_percent": [0.0, 0.0], "principal_strains_in_the_plane_percent": [0.0, 0.0], "strain_along_the_growth_percent": -0.0, "mean_bonds_A": {"Ta–O": 1.995}, "mean_B_O_B_angles_degrees": {"in the plane": 180.0, "across the plane": 180.0}, "electronic_permittivity_r2scan": 4.91, "share_of_exact_exchange": 0.204, "orbitals_of_the_edges_r2scan": {"valence": {"O 2p": 1.0}, "conduction": {"Ta 5d": 1.0}}, "gap_eV": {"r²SCAN": 2.626, "HSE06": 3.579, "dielectric-dependent hybrid": 3.922, "that hybrid with spin–orbit coupling": 3.775}, "structure_before_relaxing_A": {"symbols": ["O", "O", "O", "O", "O", "O", "O", "O", "O", "O", "O", "O", "Ta", "Ta", "Ta", "Ta", "K", "K", "K", "K"], "cell": [[5.643, 0.0, 0.0], [0.0, 5.643, 0.0], [0.0, 0.0, 7.98]], "positions": [[1.269675, 1.551825, -0.19951], [4.091175, 1.269675, 0.19951], [1.551825, 4.373325, -0.19951], [4.373325, 4.091175, 0.19951], [0.282136, 0.0, 1.995], [2.539364, 2.8215, 1.995], [1.269675, 1.551825, 4.18951], [4.091175, 1.269675, 3.79049], [1.551825, 4.373325, 4.18951], [4.373325, 4.091175, 3.79049], [-0.282136, 0.0, 5.985], [3.103636, 2.8215, 5.985], [0.0, 0.0, 0.0], [2.8215, 2.8215, 0.0], [0.0, 0.0, 3.99], [2.8215, 2.8215, 3.99], [2.8215, 0.0, 1.995], [0.0, 2.8215, 1.995], [2.8215, 0.0, 5.985], [0.0, 2.8215, 5.985]]}, "structure_after_relaxing_A": {"symbols": ["O", "O", "O", "O", "O", "O", "O", "O", "O", "O", "O", "O", "Ta", "Ta", "Ta", "Ta", "K", "K", "K", "K"], "cell": [[5.643, 0.0, 0.0], [0.0, 5.643, 0.0], [0.0, 0.0, 7.979833]], "positions": [[1.410542, 1.410984, 7.979311], [4.232042, 1.410516, 0.000522], [1.410958, 4.232484, 7.979311], [4.232458, 4.232016, 0.000522], [0.000791, -5.2e-05, 1.994958], [2.820709, 2.821448, 1.994958], [1.410542, 1.410984, 3.990439], [4.232042, 1.410516, 3.989395], [1.410958, 4.232484, 3.990439], [4.232458, 4.232016, 3.989395], [5.642209, 5.2e-05, 5.984875], [2.822291, 2.821552, 5.984875], [0.0, -0.0, 0.0], [2.8215, 2.8215, 0.0], [0.0, -0.0, 3.989917], [2.8215, 2.8215, 3.989917], [2.821659, -0.000217, 1.994958], [-0.000159, 2.821283, 1.994958], [2.821341, 0.000217, 5.984875], [0.000159, 2.821717, 5.984875]]}}], "superlattice": {"thicknesses_A": {"KTaO₃": 21.9, "La₀.₅Y₀.₅ScO₃": 26.1}, "atoms_held": [1, 3, 6, 8, 11, 14, 17, 20, 23, 26, 29, 31, 34, 36, 39, 42, 45, 48, 51, 53, 56, 59, 63, 66, 70, 73, 76, 79, 82, 85, 89, 92, 95, 98, 102, 105, 108, 111, 115, 118], "structure_before_relaxing_A": {"symbols": ["O", "O", "O", "O", "O", "O", "O", "O", "O", "O", "O", "O", "O", "O", "O", "O", "O", "O", "O", "O", "O", "O", "O", "O", "O", "O", "O", "O", "O", "O", "O", "O", "O", "Ta", "Ta", "Ta", "Ta", "Ta", "Ta", "Ta", "Ta", "Ta", "Ta", "Ta", "K", "K", "K", "K", "K", "K", "K", "K", "K", "K", "K", "O", "O", "O", "O", "O", "O", "O", "O", "O", "O", "O", "O", "O", "O", "O", "O", "O", "O", "O", "O", "O", "O", "O", "O", "O", "O", "O", "O", "O", "O", "O", "O", "O", "O", "O", "O", "O", "O", "O", "Sc", "Sc", "Sc", "Sc", "Sc", "Sc", "Sc", "Sc", "Sc", "Sc", "Sc", "Sc", "Sc", "La", "La", "La", "Y", "Y", "Y", "La", "La", "La", "La", "Y", "Y", "Y"], "cell": [[5.643, 0.0, 0.0], [0.0, 5.643, 0.0], [0.0, 0.0, 48.041459]], "positions": [[1.410542, 1.410984, 48.040937], [1.410542, 1.410984, 7.979311], [1.410542, 1.410984, 15.959144], [4.232042, 1.410516, 7.980355], [4.232042, 1.410516, 15.960188], [1.410958, 4.232484, 48.040937], [1.410958, 4.232484, 7.979311], [1.410958, 4.232484, 15.959144], [4.232458, 4.232016, 7.980355], [4.232458, 4.232016, 15.960188], [0.000791, 5.642948, 1.994958], [0.000791, 5.642948, 9.974791], [0.000791, 5.642948, 17.954624], [2.820709, 2.821448, 1.994958], [2.820709, 2.821448, 9.974791], [2.820709, 2.821448, 17.954624], [1.410542, 1.410984, 3.990439], [1.410542, 1.410984, 11.970272], [1.410542, 1.410984, 19.950105], [4.232042, 1.410516, 3.989395], [4.232042, 1.410516, 11.969228], [4.232042, 1.410516, 19.949061], [1.410958, 4.232484, 3.990439], [1.410958, 4.232484, 11.970272], [1.410958, 4.232484, 19.950105], [4.232458, 4.232016, 3.989395], [4.232458, 4.232016, 11.969228], [4.232458, 4.232016, 19.949061], [5.642209, 5.2e-05, 5.984875], [5.642209, 5.2e-05, 13.964708], [2.822291, 2.821552, 5.984875], [2.822291, 2.821552, 13.964708], [2.822291, 2.821552, 21.944541], [-0.0, -0.0, -0.0], [-0.0, -0.0, 7.979833], [-0.0, -0.0, 15.959666], [2.8215, 2.8215, 7.979833], [2.8215, 2.8215, 15.959666], [-0.0, -0.0, 3.989917], [-0.0, -0.0, 11.96975], [-0.0, -0.0, 19.949583], [2.8215, 2.8215, 3.989917], [2.8215, 2.8215, 11.96975], [2.8215, 2.8215, 19.949583], [2.821659, 5.642783, 1.994958], [2.821659, 5.642783, 9.974791], [2.821659, 5.642783, 17.954624], [5.642841, 2.821283, 1.994958], [5.642841, 2.821283, 9.974791], [5.642841, 2.821283, 17.954624], [2.821341, 0.000217, 5.984875], [2.821341, 0.000217, 13.964708], [0.000159, 2.821717, 5.984875], [0.000159, 2.821717, 13.964708], [0.000159, 2.821717, 21.944541], [1.105061, 1.724743, 23.429934], [1.105061, 1.724743, 31.459755], [1.105061, 1.724743, 39.489576], [3.960881, 1.139293, 24.388395], [3.960881, 1.139293, 32.418216], [3.960881, 1.139293, 40.448037], [3.960881, 1.139293, 0.436399], [1.682119, 4.503707, 23.515597], [1.682119, 4.503707, 31.545418], [1.682119, 4.503707, 39.575239], [4.537939, 3.918257, 24.474059], [4.537939, 3.918257, 32.50388], [4.537939, 3.918257, 40.533701], [4.537939, 3.918257, 0.522063], [0.555548, 0.317424, 25.959451], [0.555548, 0.317424, 33.989272], [0.555548, 0.317424, 42.019093], [2.112022, 2.980542, 25.959451], [2.112022, 2.980542, 33.989272], [2.112022, 2.980542, 42.019093], [1.105061, 1.724743, 28.488969], [1.105061, 1.724743, 36.51879], [1.105061, 1.724743, 44.548611], [3.960881, 1.139293, 27.530508], [3.960881, 1.139293, 35.560329], [3.960881, 1.139293, 43.59015], [1.682119, 4.503707, 28.403306], [1.682119, 4.503707, 36.433127], [1.682119, 4.503707, 44.462948], [4.537939, 3.918257, 27.444844], [4.537939, 3.918257, 35.474665], [4.537939, 3.918257, 43.504486], [5.087452, 5.325576, 21.944541], [5.087452, 5.325576, 29.974362], [5.087452, 5.325576, 38.004183], [5.087452, 5.325576, 46.034004], [3.530978, 2.662458, 29.974362], [3.530978, 2.662458, 38.004183], [3.530978, 2.662458, 46.034004], [-0.0, -0.0, 23.951996], [-0.0, -0.0, 31.981817], [-0.0, -0.0, 40.011638], [2.8215, 2.8215, 23.951996], [2.8215, 2.8215, 31.981817], [2.8215, 2.8215, 40.011638], [2.8215, 2.8215, -0.0], [-0.0, -0.0, 27.966907], [-0.0, -0.0, 35.996728], [-0.0, -0.0, 44.026549], [2.8215, 2.8215, 27.966907], [2.8215, 2.8215, 35.996728], [2.8215, 2.8215, 44.026549], [2.872534, 5.383356, 25.959451], [2.872534, 5.383356, 33.989272], [2.872534, 5.383356, 42.019093], [5.550806, 2.536216, 25.959451], [5.550806, 2.536216, 33.989272], [5.550806, 2.536216, 42.019093], [2.770466, 0.259644, 21.944541], [2.770466, 0.259644, 29.974362], [2.770466, 0.259644, 38.004183], [2.770466, 0.259644, 46.034004], [0.092194, 3.106784, 29.974362], [0.092194, 3.106784, 38.004183], [0.092194, 3.106784, 46.034004]]}, "structure_after_relaxing_A": {"symbols": ["O", "O", "O", "O", "O", "O", "O", "O", "O", "O", "O", "O", "O", "O", "O", "O", "O", "O", "O", "O", "O", "O", "O", "O", "O", "O", "O", "O", "O", "O", "O", "O", "O", "Ta", "Ta", "Ta", "Ta", "Ta", "Ta", "Ta", "Ta", "Ta", "Ta", "Ta", "K", "K", "K", "K", "K", "K", "K", "K", "K", "K", "K", "O", "O", "O", "O", "O", "O", "O", "O", "O", "O", "O", "O", "O", "O", "O", "O", "O", "O", "O", "O", "O", "O", "O", "O", "O", "O", "O", "O", "O", "O", "O", "O", "O", "O", "O", "O", "O", "O", "O", "Sc", "Sc", "Sc", "Sc", "Sc", "Sc", "Sc", "Sc", "Sc", "Sc", "Sc", "Sc", "Sc", "La", "La", "La", "Y", "Y", "Y", "La", "La", "La", "La", "Y", "Y", "Y"], "cell": [[5.643, 0.0, 0.0], [0.0, 5.643, 0.0], [0.0, 0.0, 48.041459]], "positions": [[1.128207, 1.554393, 47.546893], [1.410542, 1.410984, 7.979311], [1.405579, 1.412591, 15.932347], [4.232042, 1.410516, 7.980355], [4.231135, 1.414757, 15.974905], [1.517263, 4.415954, 47.577213], [1.410958, 4.232484, 7.979311], [1.40701, 4.234318, 15.934818], [4.232458, 4.232016, 7.980355], [4.227293, 4.234872, 15.976324], [0.142438, 5.652176, 1.947596], [0.000791, 5.642948, 9.974791], [0.063523, 5.642674, 17.94481], [2.731106, 2.815588, 2.053654], [2.820709, 2.821448, 9.974791], [2.739981, 2.81501, 17.940415], [1.41941, 1.386058, 4.03652], [1.410542, 1.410984, 11.970272], [1.423695, 1.390949, 20.090941], [4.251197, 1.390904, 3.962955], [4.232042, 1.410516, 11.969228], [4.196037, 1.378781, 19.838597], [1.409114, 4.2249, 4.032924], [1.410958, 4.232484, 11.970272], [1.46609, 4.296936, 20.089605], [4.252983, 4.229022, 3.960184], [4.232458, 4.232016, 11.969228], [4.241633, 4.227187, 19.823468], [5.631151, -0.006709, 5.984844], [5.642209, 5.2e-05, 13.964708], [2.841054, 2.817549, 6.004006], [2.822291, 2.821552, 13.964708], [3.055887, 2.754223, 21.845692], [-0.070028, 0.007146, 0.019103], [0.0, 0.0, 7.979833], [0.004735, 0.008378, 15.951057], [2.8215, 2.8215, 7.979833], [2.81619, 2.82998, 15.951012], [0.024103, -0.022266, 4.026012], [0.0, 0.0, 11.96975], [-0.03259, 0.062912, 19.947704], [2.82992, 2.796553, 3.960148], [2.8215, 2.8215, 11.96975], [2.842023, 2.906786, 19.945422], [2.830961, 5.600259, 2.050389], [2.821659, 5.642783, 9.974791], [2.811641, 5.666354, 17.911803], [5.652749, 2.786517, 2.033278], [5.642841, 2.821283, 9.974791], [5.6434, 2.836235, 17.925302], [2.831659, -0.008556, 5.993905], [2.821341, 0.000217, 13.964708], [0.003223, 2.813449, 5.99248], [0.000159, 2.821717, 13.964708], [0.031035, 2.893735, 22.025913], [1.371085, 1.481641, 23.636488], [1.105061, 1.724743, 31.459755], [1.10473, 1.72637, 39.480753], [4.081912, 1.141133, 24.291643], [3.960881, 1.139293, 32.418216], [3.96087, 1.152112, 40.447704], [4.018226, 1.100617, 0.036606], [1.843205, 4.537059, 23.666517], [1.682119, 4.503707, 31.545418], [1.675405, 4.507787, 39.574383], [4.560817, 3.913773, 24.534712], [4.537939, 3.918257, 32.50388], [4.525876, 3.932697, 40.540853], [4.532682, 4.000212, 0.036996], [0.556779, 0.274379, 26.012388], [0.555548, 0.317424, 33.989272], [0.547879, 0.337162, 42.002704], [2.132903, 2.971647, 26.001269], [2.112022, 2.980542, 33.989272], [2.096616, 2.981414, 41.998039], [1.117095, 1.719994, 28.49788], [1.105061, 1.724743, 36.51879], [1.064323, 1.754437, 44.542758], [3.986214, 1.153627, 27.519736], [3.960881, 1.139293, 35.560329], [3.932553, 1.131985, 43.595568], [1.684256, 4.492426, 28.438309], [1.682119, 4.503707, 36.433127], [1.701511, 4.549708, 44.384556], [4.553577, 3.911237, 27.482998], [4.537939, 3.918257, 35.474665], [4.542086, 3.914613, 43.533692], [5.326725, 5.598684, 21.864617], [5.083399, 5.326217, 29.990745], [5.087452, 5.325576, 38.004183], [5.175957, 5.402115, 46.004277], [3.540214, 2.655732, 29.988378], [3.530978, 2.662458, 38.004183], [3.42732, 2.696495, 45.976585], [0.09206, -0.073617, 24.019581], [0.0, 0.0, 31.981817], [-0.005334, 0.009894, 40.000334], [2.818858, 2.792983, 24.034332], [2.8215, 2.8215, 31.981817], [2.816023, 2.824867, 40.001084], [2.853893, 2.855947, -0.011124], [0.009834, -0.010101, 27.99079], [0.0, 0.0, 35.996728], [0.005942, 0.016147, 43.985706], [2.838956, 2.829556, 27.989094], [2.8215, 2.8215, 35.996728], [2.776833, 2.822521, 43.999805], [2.902801, 5.407278, 25.935842], [2.872534, 5.383356, 33.989272], [2.863514, 5.384455, 42.007433], [5.572978, 2.513832, 26.00512], [5.550806, 2.536216, 33.989272], [5.535818, 2.549782, 42.015183], [2.796914, 0.209988, 22.082543], [2.772716, 0.26133, 29.982721], [2.770466, 0.259644, 38.004183], [2.768902, 0.237772, 46.000528], [0.099317, 3.108579, 29.973176], [0.092194, 3.106784, 38.004183], [-0.005457, 3.105864, 46.0392]]}}, "run_times": ["r²SCAN relaxation of a strained layer in the DFT code, 4 runs (20 atoms): 20 to 107 s each on 16 vCPUs (AMD EPYC, Intel Xeon).", "r²SCAN bands and permittivity of a strained layer in the DFT code, 2 runs (20 atoms): 50 to 114 s each on 16 vCPUs (AMD EPYC).", "r²SCAN, HSE06, dielectric-dependent hybrid and spin–orbit levels of a strained layer in the DFT code, 2 runs (20 atoms): 105 to 113 s each on 16 vCPUs (AMD EPYC).", "r²SCAN relaxation of the superlattice (120 atoms): 302 s on 16 vCPUs (Intel Xeon)."]}